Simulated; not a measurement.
{"formula": "ScCo4Ru", "space_group": "F-43m", "property": "magnetic ground state among collinear orders", "method": {"name": "r²SCAN", "program": "dft", "known_error": "On metals of V to Ni other than oxides and halides in our tests, it told rightly whether a magnet has a net moment or is an antiferromagnet in 82 of 96, made strong magnets' net moments 14% too large on average, and gave moments to 13 of 22 that have no magnetic order. Its competing phases and elements may have used any of our builds. Put on one zero, their energies agreed within 0.13 meV per atom in nine of ten, but about one magnetic run in fifty ended in another state."}, "notes": ["The moments are spins alone, and a site's is that within a sphere whose radius is about 0.4 of its atom's shortest bond.", "Moments that are too large can reverse the polarisation's sign, as they do in iron.", "r²SCAN puts the magnetic metals Cr, Fe and Co too low in energy beside many of their compounds, so one that has been made can seem unstable, most of all where that element is among its competing phases.", "In our tests r²SCAN made most magnetic metals' net moments too large, a few by over half. A weak moment can be several times too large, and even a large one may not be real."], "caution": "Some of these results are doubtful; see the notes after them.", "values": {"magnetic_order": "ferromagnetic", "kind_of_order_is_decided_in_this_method": true, "net_moment_μB_per_formula_unit": 8.04, "magnetisation_T": 1.22, "site_moments_μB": {"Sc": -0.32, "Co": 1.92, "Ru": 1.48}, "spin_polarisation_at_fermi_level_percent": -49, "list_of_orders": [{"order": "parallel spins", "energy_meV_per_magnetic_atom": 0}, {"order": "spins opposed in none of the Co–Co pairs at 2.38 Å and 2/3 at 2.39 Å (1.0 μB on Ru)", "energy_meV_per_magnetic_atom": 181}, {"order": "spins opposed in half of the Co–Co pairs at 2.38 Å and none at 2.39 Å", "energy_meV_per_magnetic_atom": 203}, {"order": "spins opposed in 2/3 of the Co–Co pairs at 2.38 Å and none at 2.39 Å (no moment on Ru)", "energy_meV_per_magnetic_atom": 255}]}, "structure": {"cell": {"a": 6.745}, "sites": [["Sc", "4a", 0, 0, 0], ["Co", "16e", 0.6255, 0.6255, 0.6255], ["Ru", "4c", 0.25, 0.25, 0.25]], "relaxed_in": "r²SCAN", "starting_structure": "a calculated one from the Alexandria database"}, "ground_state": {"method": "r²SCAN", "program": "dft", "energy_above_hull_meV_per_atom": 42}, "notes_on_the_results": {"notes": ["By their coarse meshes of k-points, the list's energies can be several meV off.", "The polarisation is averaged over about 0.1 eV, and is negative since it favours the minority spin.", "The opposed moments on Sc are too small to count in the order's name, and over 0.5 μB they would make it ferrimagnetic.", "This is the lowest state found from 12 collinear starts. The list's distances and energies, per Co or Ru atom, are from rougher runs with fewer k-points, on the structure relaxed from parallel spins. With the two compared states relaxed and with the full k-points, the best other state lies 152 meV per Co or Ru atom higher. The list leaves out further states, from +260 up.", "The ground state leaves out spin–orbit coupling, which is strong on Ru, and can change or remove the moments, and with them the order and any gap."]}}